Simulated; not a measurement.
{"formula": "Ni3Pt", "space_group": "Pm-3m", "property": "dilute substitutional solute", "of": {"solute": "Ag"}, "method": {"name": "r²SCAN supercell, relaxed in a fixed cell and corrected for its strain", "program": "dft", "known_error": "In pure non-magnetic metals, plain r²SCAN missed 22 measured heats of solution by 0.13 eV on average and up to 0.5, 32 changes of volume by 0.6 Å³ and up to 3.8, with transition metals' the worst, and 18 bindings with a vacancy by 0.07 eV and up to 0.2, and all three heats at saturation were 0.3 to 0.7 eV too high; no compound was checked; no magnet was checked in this functional."}, "notes": ["One atom of Ag took the place of one of Pt or Ni in a ferromagnetic supercell of 64 atoms that repeats every 10.2 Å, and the atoms were relaxed in the fixed cell. Each of two unlike sites was calculated.", "No site between the atoms was calculated. Each relaxation kept its starting symmetry, so a lower form with less would have been missed. Zero-point motion and the entropy of vibrations are left out.", "The values leave out spin–orbit coupling.", "The remaining notes are on the crystal's structure and ground state.", "r²SCAN can give a metal moments that are too large, or that the real one lacks, and can choose the wrong order."], "structure": {"cell": {"a": 3.623}, "sites": [["Ni", "3c", 0, 0.5, 0.5], ["Pt", "1a", 0, 0, 0]], "relaxed_in": "r²SCAN", "starting_structure": "a calculated one from the Materials Project"}, "values": {"replaces": "Pt", "heat_of_solution_from_its_element_eV": 0.83, "chemical_potential_of_the_replaced_atom_for_that_heat_from_its_element_eV": -0.36, "heat_of_solution_at_saturation_eV": 0.83, "change_of_volume_Å3_per_solute_atom": 1.8}, "ground_state": {"method": "r²SCAN", "program": "dft", "energy_above_hull_meV_per_atom": 0, "magnetic_order": "ferromagnetic"}, "notes_on_the_results": {"notes": ["Its heat of solution on Pt is 0.83 eV, counted from fcc Ag (space group Fm-3m). That is for the growth of the host that favours the solute most, with a chemical potential, counted from the element at 0 K, of −0.36 eV for Pt, in equilibrium with elemental Ni. It would be 0.94 eV on Ni, in the growth that favours each. So those differences aren't site preferences. In a growth in which the host is poorest in Pt, the Ag prefers the site of Pt to that of Ni by 0.15 eV. In a growth in which the host is poorest in Ni, the Ag prefers the site of Ni to that of Pt by 0.03 eV. None of the compounds of Ag that were calculated would form first in that growth, so the heat at saturation is the same. The higher that is, the less dissolves.", "Relaxing moves the nearest atoms: 12 Ni by 0.02 Å outwards on average. By the cell's stress and the host's bulk modulus, each atom of Ag would swell the crystal by 1.8 Å³, or 15% of a mean atom's volume. The Ag has next to no moment. It changes the crystal's net moment by −1.29 μB."]}, "run_times": {"this_property": ["Choice of a supercell: 4 s on 16 vCPUs (AMD EPYC).", "r²SCAN single point, 3 runs (4 atoms, 3,456 k-points, spin-polarised): 12 to 16 s each on 4 vCPUs (AMD EPYC), summing to 44 s.", "r²SCAN single point, 6 runs (64 atoms, spin-polarised): from 67 s (3×3×3 k-mesh) to 9.5 min (6×6×6 k-mesh) on 16 vCPUs (AMD EPYC), summing to 19 min.", "r²SCAN relaxation in a fixed cell, 4 runs (64 atoms, 3×3×3 k-mesh, spin-polarised): from 63 s (4 steps) to 96 s (5 steps) on 16 vCPUs (AMD EPYC), summing to 5.5 min.", "Together these used 6.6 vCPU-hours.", "Its runs, timed or not, include those on the perfect crystal, but not any shared ones behind its elements' energies and its competing phases."]}}